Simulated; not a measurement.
{"formula": "CaLaPdGa", "space_group": "Amm2", "property": "relaxed structure and formation energy", "method": {"name": "r²SCAN", "program": "dft", "known_error": "On alloys and other crystals with few anions or none in our tests, it missed measured formation enthalpies by 0.05 eV per atom and volumes by 1.5% on average. Its competing phases and elements may have used any of our builds. Put on one zero, their energies agreed within 0.13 meV per atom in nine of ten, but about one magnetic run in fifty ended in another state."}, "notes": ["A learned potential took the relaxation's first steps, and DFT finished it. No distortion of lower symmetry was looked for, except any that an order of spins or orbitals brings, so the crystal may be unstable against one.", "The hull is built from a list of measured and predicted phases of these elements, in the same method. Most of those were relaxed by a learned potential and then loosely by DFT, which in a few left the potential's cell as it was.", "In our tests the cohesive energies of 22 transition metals missed by 0.4 eV per atom on average, and a compound carries its elements' errors in proportion.", "The states at the Fermi level are averaged over about 0.1 eV.", "Our list of phases has no other structure of this formula, so none was compared."], "values": {"formation_energy_eV_per_atom": -0.658, "energy_above_hull_meV_per_atom": 65, "cohesive_energy_eV_per_atom": 3.9, "band_gap_eV": 0.0, "states_at_fermi_level_per_eV_per_atom": 0.85, "unenhanced_sommerfeld_coefficient_mJ_per_K2_per_mol_of_atoms": 2.01, "density_g_per_cm3": 5.7, "volume_Å3_per_atom": 25.87, "magnetic_order": "none", "dimensions_of_bonding": 3, "is_polar": true, "nearest_neighbours_Å": {"Pd–Ga": 2.7, "Ca–Ga": 3.1, "La–Pd": 3.12}, "neighbours": {"Ca": "4 Ga at 3.10 Å, 3 Pd (2 at 3.13 and 1 at 3.42 Å) and 6 La (4 at 3.91 and 2 at 3.95 Å)", "La": "4 Pd at 3.12 Å, 3 Ga (2 at 3.20 and 1 at 3.34 Å) and 6 Ca (4 at 3.91 and 2 at 3.95 Å)", "Pd": "2 Ga at 2.70 Å (109° apart), 4 La at 3.12 Å and 3 Ca (2 at 3.13 and 1 at 3.42 Å)", "Ga": "2 Pd at 2.70 Å (109° apart), 4 Ca at 3.10 Å and 3 La (2 at 3.20 and 1 at 3.34 Å)"}, "lowest_mixture_of_other_formulas": [{"formula": "Ca5Pd2Ga", "space_group": "I4/mcm", "share_of_atoms": 0.4, "formation_energy_eV_per_atom": -0.56, "structure_is_from": "Alexandria"}, {"formula": "LaGa2", "space_group": "P6/mmm", "share_of_atoms": 0.3, "formation_energy_eV_per_atom": -0.819, "structure_is_from": "the Materials Project"}, {"formula": "LaPd", "space_group": "Cmcm", "share_of_atoms": 0.3, "formation_energy_eV_per_atom": -0.844, "structure_is_from": "the Materials Project"}], "energy_above_that_mixture_meV_per_atom": 65}, "structure": {"cell": {"a": 4.389, "b": 4.058, "c": 11.619}, "sites": [["Ca", "2a", 0, 0, 0], ["La", "2b", 0.5, 0, 0.2827], ["Pd", "2a", 0, 0, 0.7056], ["Ga", "2b", 0.5, 0, 0.57]], "relaxed_in": "r²SCAN", "before_relaxation": {"source": "a calculated one from the Alexandria database", "space_group": "Amm2", "cell": {"a": 4.425, "b": 4.063, "c": 11.581}, "sites": [["Ca", "2a", 0, 0, 0], ["La", "2b", 0.5, 0, 0.2843], ["Pd", "2a", 0, 0, 0.7096], ["Ga", "2b", 0.5, 0, 0.5704]]}}, "notes_on_the_results": {"notes": ["The formation energy is relative to fcc Ca, double hcp La, fcc Pd (ferromagnetic in r²SCAN, unlike the real metal; the moments lower that metal by about 10 meV per Pd atom) and α-Ga.", "No lower state came from starting with parallel or opposed spins."]}, "run_times": {"relaxation_and_ground_state": ["The learned potential PET-MAD, first guess at the structure, which DFT may not use (4 atoms): 12 s on 4 vCPUs (AMD EPYC).", "r²SCAN single point, 13 runs: from 7 s (4 atoms, 320 k-points, light settings) to 28 s (8 atoms, 160 k-points, spin-polarised, light settings) on 4 vCPUs (AMD EPYC), summing to 3.5 min.", "r²SCAN single point, 3 runs (8 atoms, 192 k-points, spin-polarised, light settings): 13 to 17 s each on 16 vCPUs (AMD EPYC), summing to 43 s.", "r²SCAN relaxation (4 atoms, 420 k-points, 6 steps): 21 s on 4 vCPUs (AMD EPYC).", "r²SCAN relaxation (4 atoms, 2,112 k-points, 6 steps): 27 s on 16 vCPUs (AMD EPYC).", "r²SCAN single point with band energies (4 atoms, 480 k-points, bands at 351 k-points): 26 s on 4 vCPUs (AMD EPYC).", "Together these used 37 vCPU-minutes."]}}